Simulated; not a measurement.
{"formula": "ZrRhSb", "space_group": "F-43m", "property": "point defect", "of": {"defect": "Ge on Sb's site"}, "method": {"name": "HSE06 supercell at one k-point, with the atoms held where r²SCAN left them after a search in PBEsol, and corrected for its size", "program": "VASP 6.6.1, with our DFT code for the band gap and the permittivities, and pydefect 0.10.1 for the correction"}, "notes": ["Charges from +1 to −1 were calculated, in a supercell of 48 atoms whose images lie 10.9 Å apart. There, at one mean-value k-point, away from Γ, VASP relaxed eight defect structures with PBEsol, and then, with r²SCAN, the best at each charge that the defect held. A relaxation stops, often at its first step in the second functional, once it is predicted to gain under 4 meV more in the first or 8 meV in the second, and that gain is counted. One that runs out of steps may have up to 50 meV left. The size correction (after Kumagai and Oba) uses a static permittivity of 22.", "This method can miss carriers that trap themselves on low-spin Co in its oxides, so it may miss one on Rh here, and a shallow level may in truth be deep.", "Only the nearest neighbours are listed, so longer bonds may be left out.", "A shallow level's depth isn't the hybrid's own, since the model takes its mass and permittivity from the study in r²SCAN.", "The remaining notes are on the crystal's structure and ground state.", "The gap in r²SCAN is typically 20 to 30% too narrow, by our tests."], "structure": {"cell": {"a": 6.296}, "sites": [["Zr", "4a", 0, 0, 0], ["Rh", "4c", 0.25, 0.25, 0.25], ["Sb", "4b", 0.5, 0.5, 0.5]], "relaxed_in": "r²SCAN", "starting_structure": "a calculated one from the Materials Project"}, "values": {"host_band_gap_eV": 1.54, "stable_charges": [0, -1], "transition_levels": [{"charges": "0/-1", "above_valence_band_eV": 0.03, "below_conduction_band_eV": 1.51, "kind": "shallow acceptor"}]}, "ground_state": {"method": "r²SCAN", "program": "our DFT code", "energy_above_hull_meV_per_atom": 0, "magnetic_order": "none"}, "notes_on_the_results": {"notes": ["VASP then ran HSE06 on two of the defect's structures and on the perfect cell, with the atoms held. Those are the states that were stable in r²SCAN or might become so, and the hybrid hasn't tested any other charge. The valence-band top is the perfect cell's highest level, moved by r²SCAN's step from its k-point to the true top, and the gap of 1.5 eV is HSE06's by our DFT code. These values leave out spin–orbit coupling, which narrows the ground state's gap by 0.05 eV.", "As the Fermi level rises through the gap, the defect's charge goes from 0 to −1. (0/−1) is shallow: no deeper state of its hole was found, and a hydrogen-like model with a calculated band mass of 0.89 free-electron masses binds it by roughly 0.026 eV. No positive state was found to be stable in the gap.", "Counting from the valence-band top, the study from r²SCAN's energies, in the same gap, has (0/−1) shallow, about 0.026 eV from the valence-band top by a hydrogen-like model.", "At a charge of −1, it has 4 Rh at 2.70 Å and 6 Zr at 3.09 Å, where Sb had 4 Rh at 2.73 Å and 6 Zr at 3.15 Å."], "on_the_method": {"known_error": "Only two deep acceptors' levels were checked, which were 0.06 and 0.13 eV deeper than measured."}}, "run_times": {"this_property": ["Our DFT code, r²SCAN single point (3 atoms, 5×5×5 k-mesh): 5 s on 4 vCPUs (Intel Xeon).", "Our DFT code, HSE06 single point with band energies (3 atoms, 6×6×6 k-mesh, bands at 3 k-points): 20 s on 16 vCPUs (Intel Xeon).", "Our DFT code, r²SCAN single point with band energies (3 atoms, 7×7×7 k-mesh, bands at 4 k-points): 7 s on 4 vCPUs (Intel Xeon).", "Our DFT code, r²SCAN DFPT Γ-point phonons, permittivity and Born charges with their ground state (3 atoms, 6×6×6 k-mesh, further k-points of its own for the field's response): 19 s on 4 vCPUs (AMD EPYC).", "pydefect, finite-size charge corrections, 8 runs: 2 s each on 4 vCPUs (AMD EPYC), summing to 16 s.", "Its runs, timed or not, include those on the perfect crystal, and the semilocal search for the defect's structures."]}}